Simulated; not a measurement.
{"formula": "Ta2Rh2InSb", "space_group": "I-42d", "property": "Seebeck coefficient against doping and temperature", "of": {"carriers": "holes"}, "method": {"name": "Boltzmann equation at a constant relaxation time, on r²SCAN's bands with spin–orbit coupling", "program": "The DFT code and BoltzTraP2 26.3.1", "known_error": "In our tests on 18 doped crystals with gaps under 1 eV in r²SCAN, it missed 76 measured coefficients by 24 μV/K in the median, and nine in ten by under 100."}, "notes": ["BoltzTraP2 interpolated the bands from 90 k-points that symmetry leaves distinct, and misses further points near the edges by about 3 meV.", "In an intermetallic compound of a transition metal, HSE06 can make the gap far too wide.", "Each mass is that of one parabolic band with as many holes and the same conductivity or Seebeck coefficient. Those are of the holes alone, and count the undoped crystal's own among them.", "The values without an axis are for grains of all orientations side by side.", "While one sign of carrier conducts, the coefficient depends on how the relaxation time changes with energy, and not on its length. The second set of values has scattering in proportion to the density of states, which in doped crystals missed measurements by more, nearly always falling short, and sometimes had the wrong sign.", "Doping only moves the Fermi level in the static crystal's bands, which is crude at 10²¹ per cm³. Phonon drag and polarons are left out, and whether the crystal can be so doped or so heated isn't calculated.", "The remaining notes are on the crystal's structure and ground state.", "In an intermetallic compound, boride, carbide or silicide of a transition metal, the gap in r²SCAN can be too wide as well as too narrow."], "caution": "Some of these results are doubtful; see the notes after them.", "structure": {"cell": {"a": 6.15, "c": 12.325}, "sites": [["Ta", "8c", 0, 0, 0.2463], ["Rh", "8d", 0.2592, 0.25, 0.125], ["In", "4a", 0, 0, 0], ["Sb", "4b", 0, 0, 0.5]], "relaxed_in": "r²SCAN", "starting_structure": "a calculated one from the Open Quantum Materials Database"}, "values": {"net_doping_per_cm3": [1e+18, 1e+19, 1e+20, 1e+21], "seebeck_coefficient_microvolt_per_K": {"300 K": [480, 288, 128, 47], "600 K": [606, 410, 226, 104], "900 K": [202, 492, 314, 159]}, "seebeck_coefficient_with_scattering_by_density_of_states_microvolt_per_K": {"300 K": [381, 195, 62, -29], "600 K": [506, 311, 131, -8], "900 K": [43, 378, 204, 38]}, "seebeck_coefficient_by_axis_microvolt_per_K": {"a": {"300 K": [479, 288, 128, 45], "600 K": [604, 408, 224, 98], "900 K": [258, 489, 308, 151]}, "c": {"300 K": [484, 293, 131, 65], "600 K": [623, 429, 249, 154], "900 K": [-111, 516, 362, 216]}}, "conductivity_over_relaxation_time_1e18_per_ohm_m_s": {"300 K": [0.051, 0.5, 4.4, 23], "600 K": [0.035, 0.35, 3.1, 18], "900 K": [0.043, 0.21, 2.0, 14]}, "conductivity_over_relaxation_time_by_axis_1e18_per_ohm_m_s": {"a": {"300 K": [0.071, 0.69, 6.1, 31], "600 K": [0.048, 0.48, 4.3, 25], "900 K": [0.055, 0.28, 2.7, 18]}, "c": {"300 K": [0.012, 0.12, 1.0, 5.5], "600 K": [0.0086, 0.085, 0.79, 5.3], "900 K": [0.019, 0.061, 0.57, 4.7]}}, "undoped_seebeck_coefficient_microvolt_per_K": {"600 K": -163, "900 K": -179}, "undoped_seebeck_coefficient_with_scattering_by_density_of_states_microvolt_per_K": {"600 K": -289, "900 K": -262}, "undoped_seebeck_coefficient_by_axis_microvolt_per_K": {"a": {"600 K": -64, "900 K": -119}, "c": {"600 K": -597, "900 K": -420}}, "undoped_conductivity_over_relaxation_time_1e18_per_ohm_m_s": {"600 K": 0.0014, "900 K": 0.043}, "undoped_conductivity_over_relaxation_time_by_axis_1e18_per_ohm_m_s": {"a": {"600 K": 0.0017, "900 K": 0.051}, "c": {"600 K": 0.00076, "900 K": 0.026}}, "undoped_carriers_of_each_sign_per_cm3": {"600 K": 1.6e+16, "900 K": 7.2e+17}, "fermi_level_below_the_valence_band_top_eV": {"300 K": [-0.07, -0.01, 0.08, 0.24], "600 K": [-0.23, -0.11, 0.02, 0.19], "900 K": [-0.41, -0.25, -0.07, 0.13]}, "conductivity_mass_in_electron_masses": {"300 K": [0.55, 0.56, 0.64, 1.2], "600 K": [0.8, 0.81, 0.9, 1.6], "900 K": [1.4, 1.4, 1.4, 2.1]}, "seebeck_mass_in_electron_masses": {"300 K": [0.9, 0.93, 1.1, 1.6], "600 K": [1.2, 1.2, 1.3, 1.9], "900 K": [1.7, 1.7, 1.8, 2.2]}, "highest_power_factor_over_relaxation_time_1e10_W_per_m_K2_s": {"300 K": 7.2, "600 K": 20, "900 K": 35}, "doping_at_that_power_factor_per_cm3": {"300 K": 1e+20, "600 K": 5e+20, "900 K": 1e+21}, "seebeck_coefficient_at_that_power_factor_microvolt_per_K": {"300 K": 130, "600 K": 127, "900 K": 159}, "gap_of_these_bands_eV": 0.86}, "ground_state": {"method": "r²SCAN", "program": "dft", "energy_above_hull_meV_per_atom": 19, "magnetic_order": "none"}, "notes_on_the_results": {"notes": ["The undoped crystal's own electrons and holes change the coefficient by 10 μV/K or more up to 10¹⁹ per cm³ at 900 K, and the second set's often at heavier doping and lower temperature too. Those values hang on the gap, and on giving electrons and holes the same relaxation time. HSE06 gives these bands a gap of 1.21 eV.", "The bands have a gap of 0.86 eV, against a gap of 0.92 eV without spin–orbit coupling.", "Within 0.3 eV of their top, the valence bands have maxima at Γ (one valley), at Γ (one valley, 0.04 eV lower) and at Γ (one valley, 0.26 eV lower).", "The undoped values hang on the gap, and the coefficient above all on the assumption that electrons and holes have the same relaxation time. At 600 K they hold only for a perfect crystal, since a real one's defects can outnumber so few carriers. At 300 K the gap is too wide for the sums to give them.", "The highest power factor is sought among the dopings of 10¹⁷ to 10²¹ per cm³ that give the coefficient the carriers' own sign, and leave the Fermi level within 0.5 eV of the gap. At 900 K it is still rising at one of those limits."]}, "run_times": {"this_property": ["r²SCAN+SOC single point with band energies, 3 runs (12 atoms, 75 k-points): from 31 s (bands at 27 k-points) to 54 s (bands at 37 k-points) on 16 vCPUs (Intel Xeon), summing to 2.2 min.", "BoltzTraP2, band interpolation and Boltzmann transport (12 atoms, 32 bands, 90 irreducible k-points): 10 s on 4 vCPUs (AMD EPYC).", "BoltzTraP2, band interpolation and search for valleys (12 atoms, 32 bands, 90 irreducible k-points): 3 s on 4 vCPUs (AMD EPYC).", "Together these used 37 vCPU-minutes."]}}